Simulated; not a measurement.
{"formula": "SrGe2P2", "space_group": "P4_2mc", "property": "point defect", "of": {"defect": "O on P's site"}, "method": {"name": "HSE06 supercell at one k-point, with the atoms held where r²SCAN left them after a search in PBEsol, and corrected for its size", "program": "VASP 6.6.1, with our DFT code for the band gap and the permittivities, and pydefect 0.10.1 for the correction"}, "notes": ["Charges from +3 to −1 were calculated, in a supercell of 60 atoms whose images lie 10.7 Å apart. There, at one mean-value k-point, away from Γ, VASP relaxed 20 defect structures with PBEsol, and then, with r²SCAN, the best at each charge that the defect held. A relaxation stops, often at its first step in the second functional, once it is predicted to gain under 4 meV more in the first or 8 meV in the second, and that gain is counted. One that runs out of steps may have up to 50 meV left. The size correction (after Kumagai and Oba) uses a static permittivity of 17 to 21 by axis.", "Only the nearest neighbours are listed, so longer bonds may be left out."], "structure": {"cell": {"a": 7.532, "c": 8.321}, "sites": [["Sr", "2a", 0, 0, 0], ["Sr", "2c", 0, 0.5, 0.0297], ["Ge", "4e", 0.1655, 0.5, 0.6195], ["Ge", "4e", 0.3301, 0.5, 0.3674], ["P", "8f", 0.2302, 0.2433, 0.7603]], "relaxed_in": "r²SCAN", "starting_structure": "a guess, made by putting other elements into another crystal's structure, and relaxing or resizing it with learned potentials"}, "values": {"host_band_gap_eV": 1.12, "stable_charges": [1, -1], "transition_levels": [{"charges": "+1/-1", "above_valence_band_eV": 0.81, "below_conduction_band_eV": 0.31}]}, "ground_state": {"method": "r²SCAN", "program": "our DFT code", "energy_above_hull_meV_per_atom": 21, "magnetic_order": "none"}, "notes_on_the_results": {"notes": ["VASP then ran HSE06 on three of the defect's structures and on the perfect cell, with the atoms held. Those are the states that were stable in r²SCAN or might become so, and the hybrid hasn't tested any other charge. The valence-band top is the perfect cell's highest level, moved by r²SCAN's step from its k-point to the true top, and the gap of 1.1 eV is HSE06's by our DFT code.", "As the Fermi level rises through the gap, the defect's charge goes from +1 to −1. (+1/−1) lies 0.81 eV above the valence-band top and 0.31 eV below the conduction-band bottom. It takes more than one electron at once (negative U), and there the charge 0 lies 0.30 eV higher by a hydrogen-like estimate.", "Counting from the valence-band top, the study from r²SCAN's energies, in the same gap, has (+1/−1) at 0.74 eV.", "At a charge of +1, it has 2 Ge at 1.89 Å, where P had 2 Ge at 2.31 Å, and lies 0.7 Å off the site. At a charge of −1, it has 1 Ge at 1.84 Å, where P had 2 Ge at 2.31 Å (of which 1 Ge is now 2.65 Å away), and lies 1.2 Å off the site.", "The remaining notes are on the crystal's structure and ground state.", "At its size, the gap in r²SCAN is typically 20 to 40% too narrow, by our tests, and can be under half the real one."], "on_the_method": {"known_error": "Twenty donors' levels were 0.13 eV from measured ones on average, but the eight deeper than 0.1 eV were 0.3 off and the worst 1.2."}}, "run_times": {"this_property": ["Our DFT code, r²SCAN single point (20 atoms, 3×3×3 k-mesh): 15 s on 4 vCPUs (AMD EPYC).", "Our DFT code, HSE06 single point with band energies (20 atoms, 32 k-points, bands at 2 k-points): 2.7 min on 16 vCPUs (AMD EPYC).", "Our DFT code, r²SCAN single point with band energies (20 atoms, 54 k-points, bands at 4 k-points): 21 s on 4 vCPUs (AMD EPYC).", "Our DFT code, r²SCAN DFPT Γ-point phonons, permittivity and Born charges with their ground state (20 atoms, 48 k-points, 6×6×6 k-mesh for the density and further k-points of its own for the field's response): 3.0 min on 16 vCPUs (Intel Xeon).", "pydefect, finite-size charge corrections, 21 runs: 2 to 3 s each on 4 vCPUs, summing to 51 s.", "Its runs, timed or not, include those on the perfect crystal, and the semilocal search for the defect's structures."]}}